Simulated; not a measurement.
{"formula": "La4BiSbS2", "space_group": "P2/m", "property": "plasma frequency and Fermi velocity", "method": {"name": "r²SCAN+rVV10", "program": "The DFT code and BoltzTraP2 26.3.1", "known_error": "In our tests on 28 metals, its plasma frequencies missed the measured ones by 13% in the median and were mostly too high, most of all in the magnets Fe and FeSn, at 1.7 and 2.6 times the measured."}, "notes": ["BoltzTraP2 interpolated the bands from 1744 irreducible k-points. The sums over the Fermi surface are at 300 K, without spin–orbit coupling. The plasma frequency is Drude's, unscreened. All electrons are taken to have one mean free path λ, which isn't calculated. Correlations that make electrons heavier are left out."], "values": {"plasma_frequency_eV": 3.19, "rms_fermi_velocity_1e5_m_per_s": 4.93, "resistivity_times_mean_free_path_1e-16_ohm_m2": 25.0, "lowest_plasma_frequency_eV": 3.06, "highest_plasma_frequency_eV": 3.28, "resistivity_times_mean_free_path_along_best_axis_1e-16_ohm_m2": 23.2, "resistivity_times_mean_free_path_along_worst_axis_1e-16_ohm_m2": 27.5}, "structure": {"cell": {"a": 7.6, "b": 4.41, "c": 7.644, "beta": 109.61}, "sites": [["La", "2m", 0.2718, 0, 0.7545], ["La", "2n", 0.2741, 0.5, 0.2607], ["Bi", "1a", 0, 0, 0], ["Sb", "1f", 0, 0.5, 0.5], ["S", "1e", 0.5, 0.5, 0], ["S", "1g", 0.5, 0, 0.5]], "relaxed_in": "r²SCAN+rVV10", "starting_structure": "a calculated one from the Alexandria database"}, "ground_state": {"method": "r²SCAN+rVV10", "program": "dft", "energy_above_hull_meV_per_atom": 53, "magnetic_order": "none"}, "notes_on_the_results": {"notes": ["The plasma frequency is 3.28 eV at 8° from the normal to the bc plane, 3.22 at 8° from c and 3.06 along b, with a root mean square of 3.19. On their own k-mesh, these sums have 0.48 states per eV and atom at the Fermi level.", "The resistivity times λ is 23.2 × 10⁻¹⁶ Ω m² at 10° from the normal to the bc plane, 24.7 at 10° from c and 27.5 along b, with a harmonic mean of 25.0."]}, "run_times": {"this_property": ["r²SCAN+rVV10 single point with band energies, 7 runs (8 atoms, 200 k-points): from 8 s (bands at 241 k-points) to 42 s (bands at 1,744 k-points) on 16 vCPUs (AMD EPYC), summing to 2.3 min.", "BoltzTraP2, band interpolation and Boltzmann transport, 4 runs (8 atoms, 4 bands): from 2 s (100 irreducible k-points) to 15 s (1,744 irreducible k-points) on 4 vCPUs (AMD EPYC), summing to 23 s.", "Together these used 38 vCPU-minutes."]}}